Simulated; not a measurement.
{"formula": "LaNiO2(O2)", "space_group": "P-1", "property": "surface energy and band edges", "of": {"face": "(0 1 1)", "terminations": ["half a plane of O, with O at 0.30 Å and LaNi at 1.02 Å beneath it as cut", "half a plane of O, with O at 1.24 Å beneath it as cut"]}, "method": {"name": "r²SCAN+U (U = 2.4 eV on Ni) on a slab", "program": "dft", "known_error": "Magnets with a gap are untested, and on ten faces of other crystals ionisation energies were on average 0.8 eV too low in r²SCAN and 0.4 eV off in HSE06, and up to 1.7 and 1.1 too low. No slab in those tests had a U."}, "notes": ["The slab was started in the crystal's magnetic order, and no other was tried at the face.", "The band edges are the crystal's own, and leave out the face's states in the gap, which either side may hold.", "The moments are sizes, for each element's outermost atoms, however deep those lie. Each is within a sphere whose radius is about 0.4 of its atom's shortest bond, so a change in that bond at the face changes the value by that alone.", "The cut leaves half of one plane on each side, and a face that ends in a whole plane can have very different values.", "The cut breaks 10.6 La–O (2.57 to 2.62 Å), 2.1 Ni–O (1.86 Å) and 2.1 O–O (1.45 Å) bonds per nm², for the two new faces together.", "The slab's two sides differ, so its energy and stress are their means, and any pair of numbers is in the order of the terminations.", "The slab is bare and stoichiometric. A learned potential (PET-OMat) chose its cut and starting positions, from which r²SCAN+U relaxed it, with its middle held. A reconstruction may have been missed.", "The remaining notes are on the crystal's structure and ground state.", "In our tests on oxides, the gap in r²SCAN with a U missed measured ones by 0.5 eV on average, and was about as often too wide as too narrow.", "r²SCAN+U can choose the wrong magnetic order, or give one to a crystal that really has none."], "caution": "Some of these results are doubtful; see the notes after them.", "values": {"mean_surface_energy_J_per_m2": 0.61, "ionisation_energy_eV": [5.67, 6.05], "electron_affinity_eV": [4.59, 4.97], "empty_surface_states_below_conduction_bottom_eV": 0.58, "mean_tensile_surface_stress_averaged_over_directions_N_per_m": 1.2, "outer_atoms_move_out_from_slab_middle_A": [{"O": -0.16}, {"O": -0.44}], "moment_within_spheres_of_topmost_atoms_μB": [{"Ni": {"least": 0.9, "greatest": 1.83}}, {"Ni": 0.84}], "their_moment_within_spheres_in_the_crystal_μB": [{"Ni": 0.92}, {"Ni": 0.92}]}, "structure": {"cell": {"a": 3.977, "b": 4.021, "c": 5.732, "alpha": 72.42, "beta": 74.47, "gamma": 63.64}, "sites": [["La", "1a", 0, 0, 0], ["Ni", "1h", 0.5, 0.5, 0.5], ["O", "2i", 0.0032, 0.1676, 0.5211], ["O", "2i", 0.382, 0.3886, 0.8322]], "relaxed_in": "r²SCAN+U (U = 2.4 eV on Ni)", "starting_structure": "a calculated one from the Alexandria database", "slab": {"atoms": 72, "thickness_A": 19.7, "surface_cell": {"a": 5.92, "b": 7.95, "gamma": 87.6}}}, "ground_state": {"method": "r²SCAN+U", "program": "dft", "energy_above_hull_meV_per_atom": 169, "magnetic_order": "antiferromagnetic"}, "notes_on_the_results": {"notes": ["Relaxing moves O atoms by up to 1.5 Å, so the values are of a face that has rearranged, and may no longer end as it was cut.", "A calculation of the band edges in HSE06 failed, since the slab's spins changed in one of its runs.", "In the slab's middle, the orbitals that have a U started from the crystal's own filling. Near its faces they went on from a thinner slab's, which had started from that too. The free atoms were slightly shaken. Some or all of the outer Ni ions ended in another filling than the crystal's. The outer ions' other fillings weren't searched, and one may lie lower.", "Another cut of this face gives 0.73 J/m², as the mean of its two sides."]}, "run_times": {"this_property": ["The learned potential PET-OMat, first guess at the structure, which DFT may not use (12 atoms): 12 s on 4 vCPUs (AMD EPYC).", "The learned potential PET-OMat, screening and relaxations of candidate slabs, 3 runs (at most 96 atoms): from 2.4 min (1 face) to 9.4 min (15 faces) on 16 vCPUs, summing to 16 min.", "r²SCAN+U relaxation in a fixed cell, 14 runs (spin-polarised): from 11 s (12 atoms, 80 k-points, 5 steps) to 10 min (72 atoms, 12 k-points, cell with vacuum, 12 steps) on 16 vCPUs, summing to 35 min.", "r²SCAN+U single point, 2 runs (12 atoms, spin-polarised): 13 s (75 k-points) and 14 s (80 k-points) on 4 vCPUs (AMD EPYC).", "r²SCAN+U single point, 21 runs (spin-polarised): from 7 s (12 atoms, 96 k-points) to 5.1 min (72 atoms, 12 k-points, cell with vacuum) on 16 vCPUs, summing to 34 min.", "r²SCAN+U single point with band energies, 4 runs (spin-polarised, cell with vacuum): from 90 s (36 atoms, 35 k-points, bands at 35 k-points) to 8.2 min (72 atoms, 12 k-points, bands at 29 k-points) on 16 vCPUs, summing to 20 min.", "r²SCAN+U single point with band energies (12 atoms, 60 k-points, bands at 1 k-point, spin-polarised): 11 s on 4 vCPUs (AMD EPYC).", "HSE06 single point with band energies (12 atoms, 60 k-points, bands at 6 k-points, spin-polarised): 51 s on 16 vCPUs (AMD EPYC).", "HSE06 single point, 4 runs (spin-polarised, cell with vacuum): from 19 min (24 atoms, 12 k-points) to 3.9 h (48 atoms, 8 k-points) on 16 vCPUs, summing to 7.6 h.", "Together these used 150 vCPU-hours.", "These runs were for 4 cuts of its faces together."]}}